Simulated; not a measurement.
{"formula": "La4AgAl", "space_group": "P2_1/m", "property": "relaxed structure and formation energy", "method": {"name": "r²SCAN", "program": "dft", "known_error": "On alloys and other crystals with few anions or none in our tests, it missed measured formation enthalpies by 0.05 eV per atom and volumes by 1.5% on average. Its competing phases and elements may have used any of our builds. Put on one zero, their energies agreed within 0.13 meV per atom in nine of ten, but about one magnetic run in fifty ended in another state."}, "notes": ["DFT took every step of the relaxation. No distortion of lower symmetry was looked for, except any that an order of spins or orbitals brings, so the crystal may be unstable against one.", "The hull is built from a list of measured and predicted phases of these elements, in the same method. Most of those were relaxed by a learned potential and then loosely by DFT, which in a few left the potential's cell as it was.", "In our tests the cohesive energies of 22 transition metals missed by 0.4 eV per atom on average, and a compound carries its elements' errors in proportion.", "The states at the Fermi level are averaged over about 0.1 eV.", "A label such as La1 counts that element's sites, in the structure's order.", "The formation energy is relative to double hcp La, fcc Ag and fcc Al.", "Our list of phases has no other structure of this formula, so none was compared."], "structure": {"cell": {"a": 5.477, "b": 7.275, "c": 9.294, "beta": 96}, "sites": [["La", "2e", 0.1978, 0.25, 0.0661], ["La", "2e", 0.7787, 0.25, 0.6112], ["La", "4f", 0.3007, 0.518, 0.714], ["Ag", "2e", 0.6821, 0.25, 0.9373], ["Al", "2e", 0.2362, 0.25, 0.4147]], "relaxed_in": "r²SCAN", "before_relaxation": {"source": "a guess, made by putting other elements into a known structure and scaling its cell", "space_group": "P2_1/m", "cell": {"a": 5.541, "b": 7.386, "c": 9.068, "beta": 99.48}, "sites": [["La", "2e", 0.1571, 0.25, 0.0485], ["La", "2e", 0.7918, 0.25, 0.6236], ["La", "4f", 0.3274, 0.5218, 0.7215], ["Ag", "2e", 0.6396, 0.25, 0.9468], ["Al", "2e", 0.2251, 0.25, 0.4128]]}}, "values": {"formation_energy_eV_per_atom": -0.227, "energy_above_hull_meV_per_atom": 35, "cohesive_energy_eV_per_atom": 3.92, "band_gap_eV": 0.0, "states_at_fermi_level_per_eV_per_atom": 1.13, "unenhanced_sommerfeld_coefficient_mJ_per_K2_per_mol_of_atoms": 2.65, "density_g_per_cm3": 6.23, "volume_Å3_per_atom": 30.69, "magnetic_order": "none", "dimensions_of_bonding": 3, "is_polar": false, "nearest_neighbours_Å": {"La–Ag": 2.95, "La–Al": 3.23}, "neighbours": {"La1": "4 Ag (1 at 2.95, 1 at 3.02 and 2 at 3.70 Å), 1 Al at 3.23 Å and 6 La (2 at 3.66, 2 at 3.90 and 2 at 3.96 Å)", "La2": "1 Ag at 3.13 Å, 4 Al (1 at 3.25, 1 at 3.32 and 2 at 3.65 Å) and 6 La (2 at 3.45, 2 at 3.48 and 2 at 3.51 Å)", "La3": "3 Al (1 at 3.37, 1 at 3.39 and 1 at 3.49 Å), 8 La at 3.38 to 3.96 Å and 2 Ag at 3.40 and 3.65 Å", "Ag": "9 La at 2.95 to 3.70 Å", "Al": "11 La at 3.23 to 3.65 Å"}, "lowest_mixture_of_other_formulas": [{"formula": "La3Al", "space_group": "P6_3/mmc", "share_of_atoms": 0.667, "formation_energy_eV_per_atom": -0.259, "structure_is_from": "the Materials Project"}, {"formula": "LaAg", "space_group": "Pnma", "share_of_atoms": 0.333, "formation_energy_eV_per_atom": -0.268, "structure_is_by_analogy": true}], "energy_above_that_mixture_meV_per_atom": 35}, "notes_on_the_results": {"notes": ["No lower state came from starting with parallel or opposed spins."]}, "run_times": {"relaxation_and_ground_state": ["The learned potential PET-MAD, first guess at the structure, which DFT may not use (12 atoms): 12 s on 4 vCPUs (AMD EPYC).", "r²SCAN single point, 14 runs (12 atoms): from 12 s (90 k-points, light settings) to 80 s (24 k-points, spin-polarised) on 4 vCPUs, summing to 8.5 min.", "r²SCAN single point, 24 runs: from 11 s to 78 s (both of those: 12 atoms, 90 k-points, spin-polarised, light settings) on 16 vCPUs, summing to 13 min.", "r²SCAN relaxation, 4 runs (12 atoms): from 12 s (40 k-points, 5 steps) to 27 s (112 k-points, 7 steps) on 16 vCPUs, summing to 79 s.", "r²SCAN single point with band energies (12 atoms, 126 k-points, bands at 176 k-points): 24 s on 16 vCPUs (Intel Xeon).", "Together these used 4.6 vCPU-hours."]}}